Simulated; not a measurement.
{"formula": "CuNbS3", "space_group": "Pnma", "property": "point defect", "of": {"defect": "Eu on Cu's site"}, "method": {"name": "HSE06 supercell at one k-point, with the atoms held where r²SCAN left them after a search in PBEsol, and corrected for its size", "program": "VASP 6.6.1, with our DFT code for the band gap and the permittivities, and pydefect 0.10.1 for the correction", "known_error": "Levels of a 4f shell weren't checked against measurement, but in r²SCAN Eu's lay 1.1 and 2.9 eV nearer the valence band, in two crystals, than an empirical model of spectra puts them."}, "notes": ["Charges from +4 to 0 were calculated, in a supercell of 60 atoms whose images lie 9.5 Å apart. There, at one mean-value k-point, away from Γ, VASP relaxed 17 defect structures with PBEsol, and then, with r²SCAN, the best at each charge that the defect held. A relaxation stops, often at its first step in the second functional, once it is predicted to gain under 4 meV more in the first or 8 meV in the second, and that gain is counted. One that runs out of steps may have up to 50 meV left. The size correction (after Kumagai and Oba) uses a static permittivity of 9 to 55 by axis, from our DFT code's perturbation theory with r²SCAN. That functional gives this crystal a direct gap of only 0.54 eV, so the permittivity is a rough one, from a coarse k-mesh that avoids the points of high symmetry.", "Where Eu has a partly filled d or f shell, its levels are less sure, since its structures and spins come from semilocal functionals, and a hybrid too can misplace such a shell. Spin–orbit coupling is left out, though it is strong in the f shell of Eu.", "The remaining notes are on the crystal's structure and ground state.", "r²SCAN puts Cu's and Ag's filled d levels too high, so such a compound's gap is typically 0.6 to 1.1 eV too narrow, and can close."], "caution": "Some of these results are doubtful; see the notes after them.", "structure": {"cell": {"a": 9.542, "b": 3.512, "c": 11.926}, "sites": [["Cu", "4c", 0.2287, 0.25, 0.2132], ["Nb", "4c", 0.3944, 0.25, 0.8657], ["S", "4c", 0.277, 0.25, 0.3988], ["S", "4c", 0.4182, 0.25, 0.0986], ["S", "4c", 0.4157, 0.25, 0.6748]], "relaxed_in": "r²SCAN", "starting_structure": "a calculated one from the Open Quantum Materials Database"}, "values": {"host_band_gap_eV": 1.01, "stable_charges": [1, 0], "further_charges_may_be_stable": true, "transition_levels": [{"charges": "+1/0", "above_valence_band_eV": null, "below_conduction_band_eV": null}]}, "ground_state": {"method": "r²SCAN", "program": "our DFT code", "energy_above_hull_meV_per_atom": 0, "magnetic_order": "none"}, "notes_on_the_results": {"notes": ["VASP then ran HSE06 on three of the defect's structures and on the perfect cell, with the atoms held. Those are the states that were stable in r²SCAN or might become so, with any other spin that lay lowest in PBEsol but that neither of the two could hold, and the hybrid hasn't tested any other charge. The valence-band top is the perfect cell's highest level, moved by r²SCAN's step from its k-point to the true top, and the gap of 1.0 eV is HSE06's by our DFT code.", "As the Fermi level rises through the gap, the defect's charge goes from +1 to 0. (+1/0) isn't settled: at a charge of 0, a further electron may well be held like the one before it, but this method can't show by how much. It isn't known whether the defect can turn negative.", "Counting from the valence-band top, the study from r²SCAN's energies, in the same gap, has (+1/0) not settled.", "At a charge of +1, with seven unpaired electrons and 96% of the atoms' spin on one Eu, it has 6 S at 2.72 to 2.93 Å, where Cu had 4 S at 2.27 Å (of which 2 S are now 3.50 to 4.97 Å away), and lies 2.8 Å off the site.", "In HSE06 some of the charge is in a band at a charge of 0, so that state is left out.", "These further numbers aren't settled. A state at a charge of 0 isn't counted, since some of the charge is in a band. If it is counted, then by HSE06's own states, at +1 and 0, (+1/0) lies 0.10 eV below the conduction-band bottom. The energy of so spread an electron depends on the cell. At its one k-point, the perfect crystal's lowest empty level lies 0.13 eV above the conduction-band bottom, and the electron gains up to 0.11 eV by exchange with itself.", "Each charge's spin was set by Hund's rule. At a charge of +1 it has moved so far that it is really an interstitial beside a vacancy. Only the nearest neighbours are listed, so longer bonds may be left out."]}, "run_times": {"this_property": ["Our DFT code, r²SCAN single point (20 atoms, 24 k-points): 18 s on 4 vCPUs (Intel Xeon).", "Our DFT code, HSE06 single point with band energies (20 atoms, 48 k-points, bands at 3 k-points): 2.5 min on 32 vCPUs (Intel Xeon).", "Our DFT code, r²SCAN single point with band energies (20 atoms, 48 k-points, bands at 4 k-points): 21 s on 4 vCPUs (Intel Xeon).", "Our DFT code, r²SCAN DFPT permittivity and Born charges with their ground state (20 atoms, 24 k-points): 5.8 min on 16 vCPUs (Intel Xeon).", "Our DFT code, r²SCAN DFPT Γ-point phonons with their ground state (20 atoms, 24 k-points): 45 min on 16 vCPUs (Intel Xeon).", "pydefect, finite-size charge corrections, 15 runs: 2 to 3 s each on 4 vCPUs, summing to 33 s.", "Its runs, timed or not, include those on the perfect crystal, and the semilocal search for the defect's structures."]}}